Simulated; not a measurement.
{"formula": "K2InPuO6", "space_group": "Fm-3m", "property": "band gap", "method": {"name": "HSE06, without phonons or spin–orbit coupling", "program": "dft", "known_error": "We have no test on such magnets, and in our tests on four magnetic dioxides of actinides HSE06 missed the measured gap by 0.3 eV on average."}, "notes": ["Whether the gap is direct is judged in the zone of the magnetic cell, which is twice as large as the crystal's primitive cell and folds its bands.", "Spin–orbit coupling, which is left out, splits a partly filled f shell, and may change this gap markedly.", "The remaining notes are on the crystal's structure and ground state.", "A partly filled 5f shell has several states in r²SCAN, and a calculation can end in one that is up to 0.1 eV per atom above the lowest, with another gap and another ranking of the magnetic orders.", "r²SCAN puts the filled 5f levels of plutonium too high and the empty ones too low, so the real gap may be much wider than r²SCAN's, as it was by 1.5 to 2 eV in our tests of three dioxides.", "r²SCAN can choose the wrong magnetic order, or give one to a crystal that really has none."], "caution": "The crystal's structure or ground state is in some doubt; see the notes after the results.", "structure": {"cell": {"a": 8.317}, "sites": [["K", "8c", 0.25, 0.25, 0.25], ["In", "4a", 0, 0, 0], ["Pu", "4b", 0.5, 0.5, 0.5], ["O", "24e", 0.2595, 0, 0]], "relaxed_in": "r²SCAN", "starting_structure": "a calculated one from the Alexandria database"}, "values": {"band_gap_eV": 2.77, "gap_type": "direct", "least_direct_gap_eV": 2.77, "band_gap_with_spin_orbit_eV": null}, "ground_state": {"method": "r²SCAN", "program": "dft", "energy_above_hull_meV_per_atom": 2, "band_gap_eV": 1.91, "band_gap_with_spin_orbit_eV": 1.36, "magnetic_order": "antiferromagnetic"}, "notes_on_the_results": {"notes": ["HSE06 with spin–orbit coupling isn't set up here for magnets. The change that the coupling makes in r²SCAN would leave a gap of 2.23 eV, but what it does to this partly filled shell there needn't hold in HSE06.", "The remaining notes are on the crystal's structure and ground state.", "The ground state's moments on plutonium are the spins alone, without the orbital moments that spin–orbit coupling brings. The real moments on plutonium, and their order, may be quite different, or they may vanish."]}, "run_times": {"this_property": ["HSE06 single point with band energies, 2 runs (20 atoms, 32 k-points, bands at 1 k-point, spin-polarised): 2.3 to 3.3 min each on 16 vCPUs.", "PBEsol+U single point, 2 runs (20 atoms, 8 k-points, spin-polarised): 7 to 8 s each on 4 vCPUs (AMD EPYC).", "PBEsol+U search for the lowest filling of the orbitals (20 atoms, 8 k-points, spin-polarised, light settings): 5 s on 4 vCPUs (AMD EPYC).", "Together these used 92 vCPU-minutes."]}}